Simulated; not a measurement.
{"material": "amorphous In₆₆Zn₃₄ oxide", "family": "amorphous oxide semiconductors", "design": {"base": "In", "second": "Zn", "second_percent": 34, "third": null, "third_percent": 0, "fourth": null, "fourth_percent": 0}, "nominal_atomic_percent": {"In": 28.33, "O": 57.08, "Zn": 14.59}, "method": "One cell of this glass, which learned potentials quenched from the melt and DFT then relaxed. One cell's values scatter about the glass's. Springs kept the hot anions from pairing. So fast a quench leaves more disorder than a real glass has, and the composition may really crystallise or unmix. VASP then calculated the cells in r²SCAN+rVV10 at one k-point, without spin. A cell counts as relaxed if no force is over 0.15 eV/Å. A learned potential proposes how the ions follow a strain or a field, and directions in which it slides are pinned. That can leave one cell's modulus a fifth too high. The moduli are Voigt's averages, an upper bound. Neighbours are counted within 1.32 times the cation's usual distance to its three nearest anions, and their means are over the cations. The mean bond length averages each kind of bond's median. The formation energy is from the elements' crystals and molecules, whose runs had their own cutoff and k-meshes, with no correction. The electrons' responses are plain r²SCAN's. ε∞ is from our DFT code, by perturbation theory on a 3×3×3 mesh, with the cells as VASP had relaxed them. The ions' part of κ is VASP's, with Born charges from a finite field at one k-point. The spectrum is VASP's, of independent electrons on a 3×3×3 mesh, with the empty bands raised by HSE06's shift. Tauc's line is fitted where α is 30,000 to 200,000 per cm, and no gap is given where it ends well below the cells' lowest transitions. The index is at 633 nm, from our DFT code's ε∞, with that spectrum's dispersion.", "check_against_measurements": {"summary": "Against measurements on dense films and bulk glasses of oxides and oxynitrides, this method's mean error, and its root-mean-square error in a change, were: density 1% low and 5% (45 cases); Young's modulus 18% low and 21% (29 cases); index 1% high and 3% (34 cases); dielectric constant κ 3% low and 37% (76 cases); Tauc gap 13% low and 23% (31 cases, and 1 with no value). Over amorphous materials of all sorts, they were 1% high and 2% for 50 bond lengths, and 1% high and 13% for 53 coordination numbers. No formation energy or thermal conductivity was compared. Those cases had ε∞ from VASP's finite field at one k-point, so the index and κ with our DFT code's ε∞ haven't been compared with measurements.", "properties": {"density": {"bar": "met", "least_change_taken_as_resolved": "12%"}, "Young's modulus": {"bar": "missed, with an error in a change of 21% (23% among films), against a bar of 11% and 64% for predicting no change", "least_change_taken_as_resolved": "26%"}, "refractive index": {"bar": "missed, with an error in a change of 4.1% among films, against a bar of 3.5% and 19% for predicting no change", "least_change_taken_as_resolved": "7%"}, "dielectric constant κ": {"bar": "missed, with an error in a change of 37% (45% among films), against a bar of 15% and 90% for predicting no change", "least_change_taken_as_resolved": "57%"}, "mean bond length": {"bar": "missed, with an error in a change of 2.7% among films, against a bar of 2% and 22% for predicting no change", "least_change_taken_as_resolved": "4%"}, "mean coordination number": {"bar": "missed, with an error in a change of 13% (15% among films), against a bar of 10% and 69% for predicting no change", "least_change_taken_as_resolved": "17%"}}}, "atoms_in_the_cell": {"In": 28, "O": 56, "Zn": 14}, "density_g_per_cm3": 6.402, "youngs_modulus_gpa": 94.71, "mean_coordination": 4.976, "mean_bond_length_angstrom": 2.102, "formation_energy_ev_per_atom": -1.708, "static_dielectric_constant": 14.81, "refractive_index": 2.182, "bulk_modulus_gpa": 97.247, "shear_modulus_gpa": 35.401, "electronic_dielectric_constant": 4.418, "hse06_gap_between_levels_at_gamma_ev": 1.987, "failures": [], "structure_from_the_learned_potential": {"cubic_cell_side_angstrom": 10.946, "positions_angstrom": {"In": [[8.545, 10.784, 3.349], [2.307, 7.748, 2.226], [2.347, 0.654, 9.346], [9.973, 1.464, 8.789], [2.383, 5.083, 4.686], [1.994, 5.746, 7.665], [0.072, 0.652, 0.965], [7.972, 4.382, 3.685], [9.187, 8.958, 9.13], [4.721, 7.321, 4.966], [5.464, 4.284, 5.754], [9.948, 10.288, 6.381], [4.526, 0.991, 6.432], [9.929, 7.581, 3.922], [6.812, 7.809, 2.132], [1.862, 3.587, 10.652], [7.135, 3.749, 8.697], [1.322, 2.034, 6.508], [10.43, 5.046, 6.171], [1.516, 8.571, 9.832], [8.129, 2.599, 0.834], [4.277, 8.772, 7.749], [4.821, 4.972, 2.562], [9.828, 5.862, 9.889], [10.702, 5.055, 2.086], [7.677, 6.924, 6.886], [2.715, 2.528, 2.783], [4.545, 10.255, 3.031]], "O": [[0.209, 9.255, 5.028], [3.989, 3.66, 4.146], [5.333, 0.375, 4.683], [7.341, 0.941, 2.148], [0.485, 7.017, 2.639], [5.046, 7.641, 9.401], [3.467, 8.876, 5.785], [2.845, 7.637, 0.257], [9.386, 1.198, 10.785], [3.579, 3.874, 1.237], [1.565, 1.512, 4.404], [6.124, 5.662, 4.195], [1.136, 4.053, 3.337], [0.36, 4.97, 0.15], [2.657, 0.67, 7.206], [8.464, 9.02, 7.074], [8.421, 4.235, 10.319], [7.137, 4.878, 6.974], [1.236, 10.441, 10.745], [0.94, 2.259, 8.985], [2.139, 7.826, 7.971], [7.81, 7.054, 0.489], [3.859, 5.709, 6.24], [8.002, 1.928, 8.008], [10.854, 5.356, 8.147], [1.382, 2.173, 1.203], [3.516, 2.218, 9.984], [5.663, 10.617, 7.569], [6.666, 3.866, 1.89], [8.523, 8.804, 3.01], [8.272, 6.956, 8.856], [10.497, 0.432, 2.96], [9.555, 3.531, 5.059], [5.036, 2.843, 7.255], [5.54, 9.553, 1.197], [3.414, 6.478, 3.435], [5.312, 6.423, 1.163], [10.58, 7.834, 10.154], [5.623, 4.524, 9.894], [3.413, 9.824, 9.384], [1.513, 4.026, 6.362], [5.984, 8.042, 6.514], [8.969, 5.954, 2.841], [6.886, 2.891, 4.769], [6.463, 1.678, 10.537], [8.204, 0.166, 5.346], [2.925, 4.981, 9.361], [4.446, 1.348, 2.224], [7.447, 9.84, 9.909], [9.47, 3.225, 2.341], [10.306, 1.421, 6.597], [5.7, 8.621, 3.677], [9.152, 6.551, 5.533], [1.068, 6.467, 5.638], [10.562, 10.37, 8.416], [2.539, 9.708, 2.865]], "Zn": [[4.224, 6.095, 10.425], [6.89, 5.293, 0.395], [6.781, 10.867, 0.533], [1.184, 10.598, 3.909], [4.349, 8.914, 10.824], [10.749, 2.515, 3.725], [5.963, 1.856, 3.421], [6.823, 9.845, 6.126], [6.834, 7.791, 9.962], [4.219, 3.605, 8.808], [8.37, 2.136, 5.958], [6.782, 0.534, 8.886], [1.669, 8.288, 6.015], [4.826, 2.416, 0.497]]}}, "structure_relaxed_by_dft": {"cubic_cell_side_angstrom": 10.924, "positions_angstrom": {"In": [[8.534, 10.767, 3.333], [2.313, 7.72, 2.208], [2.348, 0.653, 9.338], [9.954, 1.461, 8.772], [2.371, 5.074, 4.691], [1.976, 5.747, 7.663], [0.069, 0.649, 0.973], [7.956, 4.381, 3.685], [9.177, 8.944, 9.104], [4.715, 7.318, 4.952], [5.45, 4.286, 5.751], [9.928, 10.278, 6.364], [4.521, 0.999, 6.402], [9.931, 7.563, 3.925], [6.844, 7.757, 2.144], [1.847, 3.578, 10.632], [7.096, 3.715, 8.677], [1.33, 2.034, 6.498], [10.39, 5.03, 6.174], [1.507, 8.569, 9.809], [8.109, 2.589, 0.827], [4.268, 8.763, 7.73], [4.809, 4.964, 2.562], [9.777, 5.864, 9.894], [10.673, 5.041, 2.087], [7.654, 6.92, 6.868], [2.703, 2.524, 2.784], [4.559, 10.232, 3.011]], "O": [[0.202, 9.241, 5.009], [3.983, 3.648, 4.157], [5.357, 0.355, 4.672], [7.324, 0.941, 2.135], [0.492, 6.993, 2.624], [5.029, 7.617, 9.371], [3.462, 8.879, 5.757], [2.834, 7.599, 0.237], [9.363, 1.185, 10.762], [3.551, 3.886, 1.246], [1.605, 1.5, 4.408], [6.118, 5.665, 4.188], [1.119, 4.041, 3.351], [0.332, 4.943, 0.146], [2.669, 0.682, 7.208], [8.448, 9.006, 7.05], [8.396, 4.203, 10.288], [7.128, 4.868, 6.968], [1.257, 10.422, 10.756], [0.936, 2.26, 8.979], [2.126, 7.821, 7.947], [7.821, 7.011, 0.475], [3.851, 5.707, 6.24], [7.988, 1.917, 7.983], [10.812, 5.36, 8.149], [1.367, 2.177, 1.209], [3.504, 2.219, 9.983], [5.641, 10.596, 7.538], [6.63, 3.838, 1.892], [8.545, 8.791, 2.973], [8.256, 6.948, 8.833], [10.487, 0.458, 2.977], [9.529, 3.522, 5.045], [5.05, 2.84, 7.256], [5.543, 9.522, 1.197], [3.411, 6.46, 3.435], [5.309, 6.425, 1.175], [10.557, 7.825, 10.154], [5.597, 4.51, 9.879], [3.416, 9.807, 9.366], [1.51, 4.027, 6.371], [5.96, 8.029, 6.503], [8.925, 5.962, 2.822], [6.858, 2.896, 4.768], [6.455, 1.686, 10.498], [8.197, 0.175, 5.325], [2.9, 4.967, 9.346], [4.428, 1.346, 2.224], [7.436, 9.816, 9.882], [9.435, 3.224, 2.336], [10.296, 1.425, 6.589], [5.73, 8.606, 3.677], [9.109, 6.521, 5.504], [1.034, 6.462, 5.605], [10.572, 10.345, 8.402], [2.554, 9.678, 2.848]], "Zn": [[4.207, 6.079, 10.405], [6.867, 5.271, 0.386], [6.781, 10.837, 0.522], [1.209, 10.572, 3.905], [4.349, 8.887, 10.807], [10.721, 2.492, 3.718], [5.953, 1.864, 3.407], [6.792, 9.834, 6.063], [6.815, 7.763, 9.938], [4.188, 3.594, 8.786], [8.342, 2.131, 5.944], [6.759, 0.52, 8.853], [1.664, 8.273, 5.991], [4.827, 2.424, 0.5]]}}, "run_times": ["r²SCAN response to a field in our DFT code, 4 runs (98 to 100 atoms): 27 to 34 s each on one H100."]}